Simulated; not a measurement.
{"formula": "FeH2I5", "space_group": "P2_1/m", "property": "magnetic ordering temperature, exchange couplings and magnons", "method": {"name": "r²SCAN+U+rVV10 (U = 2.5 eV on Fe) fit to collinear orders' energies, with a classical Monte Carlo", "program": "The DFT code and UppASD 6.0.2", "known_error": "On oxides and fluorides with a U it was mostly too low, and came within a quarter of the measured ordering temperature for 7 of 9 in our first test but only 1 of 11 in a second, where it gave 0.1 to 2 times the measured one, and it was far too high for a ferromagnetic iodide."}, "notes": ["The couplings are from the energies of collinear orders, with the relaxed crystal held. 12 runs were made, in cells of up to 64 atoms. The k-meshes have 6 to 10 points.", "The Curie–Weiss temperature is much rougher than an ordering temperature, and can have the wrong sign where couplings compete.", "A coupling's neighbours are the number of such pairs that an atom of its first site has, on average.", "With the same couplings, quantum spins S would have mean-field and Curie–Weiss temperatures (S + 1)/S times as large as these classical ones.", "With a U the couplings and magnons may still be too strong. Classical spins order too low, which can hide that in the temperature.", "The values leave out spin–orbit coupling.", "The remaining notes are on the crystal's structure and ground state.", "In our tests on five chlorides and bromides, the gap in r²SCAN with a U was up to 1.5 eV too narrow.", "With spin–orbit coupling a gap in r²SCAN+U+rVV10 is usually too narrow, so it needn't be nearer the real one than the gap without.", "r²SCAN+U+rVV10 can choose the wrong magnetic order, or give one to a crystal that really has none."], "caution": "Some of these results are doubtful; see the notes after them.", "values": {"neel_temperature_K": null, "mean_field_temperature_K": 192, "curie_weiss_temperature_K": -241, "model_keeps_the_order": true, "magnon_bandwidth_meV": 19, "fastest_magnon_speed_km_per_s": 11, "mean_spins_with_what_they_induce_μB": {"Fe": 5.0}, "chief_couplings": [{"pair": "Fe–Fe", "distance_Å": 4.17, "neighbours": 2, "spins": "opposed", "J_meV": -27.0}, {"pair": "Fe–Fe", "distance_Å": 7.13, "neighbours": 2, "spins": "parallel", "J_meV": -0.8}, {"pair": "Fe–Fe", "distance_Å": 7.37, "neighbours": 2, "spins": "opposed", "J_meV": -1.0}, {"pair": "Fe–Fe", "distance_Å": 8.33, "neighbours": 2, "spins": "parallel", "J_meV": -2.4}]}, "structure": {"cell": {"a": 4.167, "b": 19.706, "c": 7.125, "beta": 103.51}, "sites": [["Fe", "2e", 0.1548, 0.25, 0.3941], ["H", "4f", 0.3882, 0.5539, 0.0956], ["I", "2e", 0.7504, 0.25, 0.6337], ["I", "4f", 0.0816, 0.1457, 0.1908], ["I", "4f", 0.2953, 0.052, 0.722]], "relaxed_in": "r²SCAN+U+rVV10 (U = 2.5 eV on Fe)", "starting_structure": "a calculated one from the Alexandria database"}, "ground_state": {"method": "r²SCAN+U+rVV10", "program": "dft", "energy_above_hull_meV_per_atom": 94, "magnetic_order": "antiferromagnetic"}, "notes_on_the_results": {"notes": ["They are fitted to E = −Σ J e·e over pairs of unit vectors, so a positive J favours parallel spins. There are 5 couplings, out to 10.1 Å, which take in those of longer bonds. Of the couplings, 1 is too small to tell from none, and taken as none. The fit misses the energies by 0.36 meV per spin, where those energies span 57 meV per spin.", "All of one atom's couplings add up to: Fe +49.7 meV. In such a sum each counts as positive where it favours this order. In the model, parallel spins lie 56 meV per spin above this order, with the structure held.", "In the model this order is stable against every small turn, so no spiral, canting or other order lies lower.", "In a classical Monte Carlo (UppASD) it orders at 14 K, against 192 K in mean field. Its couplings of over a twentieth of the strongest join the spins only into chains. The Monte Carlo's figure then rests on what little holds the order together, and on the shape of the sample that was simulated, so it isn't given as a value. Whether and where the real crystal orders would also depend on quantum fluctuations and on the anisotropy, which is left out.", "The magnons are from linear spin-wave theory without anisotropy. The long waves' speed in the slowest direction couldn't be settled.", "The remaining notes are on the crystal's structure and ground state.", "The crystal's relaxation began in space group Cmcm with 16 atoms in the primitive cell, and didn't keep that symmetry.", "The ground state's band edges weren't searched for again with spin–orbit coupling, so its gap with that may be too wide."]}, "run_times": {"this_property": ["r²SCAN+U+rVV10 single point, 12 runs (spin-polarised): from 11 s (32 atoms, 10 k-points) to 75 s (64 atoms, 6 k-points) on 16 vCPUs, summing to 5.8 min.", "UppASD, classical Heisenberg Monte Carlo temperature scan with the model's ground state and spin waves (4 spins and 16 couplings per cell, supercells of some thousands of spins): 24 s on 16 vCPUs (AMD EPYC).", "Together these used 99 vCPU-minutes."]}}